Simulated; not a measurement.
{"formula": "Sc4Te5S", "space_group": "C2/m", "property": "electric field gradients and quadrupole couplings", "method": {"name": "r²SCAN+rVV10", "program": "dft", "known_error": "In our tests on 74 crystals, 83 quadrupole couplings of various elements lay typically 10% from the measured ones, and within 25% four times in five, though small ones can be far off."}, "notes": ["The gradients are for atoms at rest. Vzz is the tensor's principal value of largest size. A coupling is the size of eQVzz/h, for the isotope's tabulated quadrupole moment Q (Stone, IAEA, INDC(NDS)-0833, 2021). A site's number counts its element's sites in the structure's order.", "Spin–orbit coupling is left out, which can move the gradients at and beside Te. In our tests it moved some heavy elements' by next to nothing, and Bi's in Bi₂Se₃ by over half.", "At Te1, Te2, Te3 and S, a coarser mesh of k-points may change the gradient by up to a quarter, or by 0.04 × 10²¹ V/m² where it is small."], "structure": {"cell": {"a": 17.528, "b": 3.977, "c": 8.124, "beta": 102.8}, "sites": [["Sc", "4i", 0.1618, 0, 0.5834], ["Sc", "4i", 0.4986, 0, 0.2582], ["Te", "2a", 0, 0, 0], ["Te", "4i", 0.3338, 0, 0.6741], ["Te", "4i", 0.3352, 0, 0.1658], ["S", "2c", 0, 0, 0.5]], "relaxed_in": "r²SCAN+rVV10", "starting_structure": "a calculated one from the Alexandria database"}, "values": {"sites": {"Sc1": {"Vzz_1e21_V_per_m2": 4.11, "asymmetry": 0.29, "Vzz_axis": "along its bonds to S and Te", "isotope": "45Sc", "quadrupole_coupling_size_MHz": 21.9, "highest_NQR_line_MHz": 4.65}, "Sc2": {"Vzz_1e21_V_per_m2": -3.93, "asymmetry": 0.01, "Vzz_axis": "towards a neighbouring Te", "isotope": "45Sc", "quadrupole_coupling_size_MHz": 20.9, "highest_NQR_line_MHz": 4.48}, "Te1": {"Vzz_1e21_V_per_m2": -16.6, "asymmetry": 0.19}, "Te2": {"Vzz_1e21_V_per_m2": 6.26, "asymmetry": 0.56}, "Te3": {"Vzz_1e21_V_per_m2": -2.91, "asymmetry": 0.53}, "S": {"Vzz_1e21_V_per_m2": -1.55, "asymmetry": 0.47, "isotope": "33S", "quadrupole_coupling_size_MHz": 2.6, "highest_NQR_line_MHz": 1.35}}}, "ground_state": {"method": "r²SCAN+rVV10", "program": "dft", "energy_above_hull_meV_per_atom": 108, "magnetic_order": "none"}, "run_times": {"this_property": ["r²SCAN+rVV10 single point with electric field gradients, 2 runs (10 atoms): 23 s (756 k-points) and 36 s (1,536 k-points) on 16 vCPUs (AMD EPYC)."]}}